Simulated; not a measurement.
{"formula": "CrPaZrO6", "space_group": "P-31c", "property": "electric field gradients and quadrupole couplings", "method": {"name": "r²SCAN+U (U = 1 eV on Cr)", "program": "dft", "known_error": "In our tests on 74 crystals, none a known magnet or with a U, 83 quadrupole couplings lay typically 10% from the measured ones, but small ones can be far off, and in four salts with nearly degenerate d orbitals Fe's Mössbauer splittings were mostly 1.6 to 3 times too large."}, "notes": ["The gradients are for atoms at rest. Vzz is the tensor's principal value of largest size. A coupling is the size of eQVzz/h, for the isotope's tabulated quadrupole moment Q (Stone, IAEA, INDC(NDS)-0833, 2021).", "Spin–orbit coupling is left out, which can move the gradients at and beside Pa. In our tests it moved some heavy elements' by next to nothing, and Bi's in Bi₂Se₃ by over half.", "The gradients are those of the magnetic state, whose order, uneven filling of the orbitals or slight distortion can give a site a gradient or an asymmetry that the structure's symmetry forbids. Where it makes a site's atoms differ, the largest is given. An NQR line leaves out the hyperfine field of that order, which would split it.", "The remaining notes are on the crystal's structure and ground state.", "Few compounds of Pa have been made, so a missing competing phase is likelier than usual.", "In our tests on oxides, the gap in r²SCAN with a U missed measured ones by 0.5 eV on average, and was about as often too wide as too narrow.", "r²SCAN+U can choose the wrong magnetic order, or give one to a crystal that really has none."], "caution": "The crystal's structure or ground state is in some doubt; see the notes after the results.", "values": {"sites": {"Cr": {"Vzz_1e21_V_per_m2": 0.82, "asymmetry": 0.0, "isotope": "53Cr", "quadrupole_coupling_size_MHz": 2.99, "highest_NQR_line_MHz": 1.49}, "Pa": {"Vzz_1e21_V_per_m2": null}, "Zr": {"Vzz_1e21_V_per_m2": 8.63, "asymmetry": 0.0, "isotope": "91Zr", "quadrupole_coupling_size_MHz": 36.7, "highest_NQR_line_MHz": 11.0}, "O": {"Vzz_1e21_V_per_m2": 4.93, "asymmetry": 0.38, "Vzz_axis": "towards a neighbouring Cr", "isotope": "17O", "quadrupole_coupling_size_MHz": 3.05, "highest_NQR_line_MHz": 0.892}}}, "structure": {"cell": {"a": 5.513, "c": 8.504}, "sites": [["Cr", "2b", 0, 0, 0], ["Pa", "2c", "1/3", "2/3", 0.25], ["Zr", "2d", "2/3", "1/3", 0.25], ["O", "12i", 0.011, 0.3284, 0.6258]], "relaxed_in": "r²SCAN+U (U = 1 eV on Cr)", "starting_structure": "a calculated one from the Alexandria database"}, "ground_state": {"method": "r²SCAN+U", "program": "dft", "energy_above_hull_meV_per_atom": 299, "magnetic_order": "ferromagnetic", "kind_of_order_is_decided_in_this_method": false}, "notes_on_the_results": {"notes": ["In 10²¹ V/m², Vzz comes out as +57.1 (asymmetry 0.00) at Pa. That isn't given as a value, since the f shell may be partly filled, and this calculation can't be relied on for which of its orbitals are filled.", "By Löwdin's projections, O's p orbital along the axis of Vzz holds 1.57 electrons, and the two across it 1.66 each on average. These counts move charge from anions to cations, so they compare only between sites with like neighbours, and to about 0.03 electron. In our tests an imbalance of under 0.2 electron followed the gradient poorly.", "The remaining notes are on the crystal's structure and ground state.", "The magnetic order is undecided, since the lowest states are too close to rank with confidence.", "The gap depends on the order: in r²SCAN+U and on the same k-points, another state, with opposed spins and no net moment, has a gap that is 0.20 eV wider."]}, "run_times": {"this_property": ["r²SCAN+U single point with electric field gradients (18 atoms, 192 k-points, spin-polarised): 11 s on 16 vCPUs (AMD EPYC).", "r²SCAN+U single point (18 atoms, 192 k-points, spin-polarised): 11 s on 16 vCPUs (AMD EPYC).", "Together these used 5.9 vCPU-minutes."]}}